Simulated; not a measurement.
{"property": "core-level binding energies and their shifts (XPS)", "surface": "amorphous SiO₂ with 4.1 F per nm²", "species": "NMe3 (trimethylamine), adsorbed whole. Its N is bonded to 1 Si of the surface.", "structure_from": "r²SCAN+rVV10 in our DFT code relaxed it, after a search with a learned potential. It's the lowest structure found in which the adsorbate stays whole, and its reactions, which may lead lower, weren't searched for. In that functional it lies at -0.64 eV from the clean slab and the free adsorbate.", "series": ["Core levels after adsorption of ammonia and the methylamines on amorphous SiO₂ with 4.1 F per nm², changing the number of methyl groups", "Core levels after adsorption of NMe3 on amorphous SiO₂, changing how the surface is ended"], "slab": "The slab was cut from a glass that the learned potential PET-MAD-S 1.6 quenched from the melt, and that r²SCAN+rVV10 relaxed to zero stress. Its lower part is held, and the cut bonds there are capped with H or OH. That potential chose which silanols to condense, and annealed the top, and r²SCAN+rVV10 then chose among several forms. F took the place of every silanol's OH, and one Si bears two. Here its cell has 54 O, 29 Si, 15 H, 6 F, 3 C and N in all, on 1.45 nm², which makes 0.69 of the added species per nm². This is one patch of 1.5 nm² of one glass, whose sites differ from each other and from other patches'. It has strained small rings, and hollows about 5 Å deep. Its highest filled level lies at its back. The clean face is metastable, as a rearranged form of a slab of 95 atoms lies about 1.6 eV lower in r²SCAN+rVV10.", "definition": "A binding energy is the energy that takes one electron out of that atom's core shell, with the other electrons relaxed and the nuclei held, as in the main line of an X-ray photoelectron spectrum (XPS). It counts from the clean face's vacuum level, with the substrate's own lines held where they are on the clean face, as spectra are aligned in practice. A measured spectrum counts from the sample's Fermi level, and so lies several eV lower, so it's the distances between the lines here, the substrate's included, that compare with one. A shift is this line less the other, so that a positive one is a higher binding energy. Its initial-state part is the change in the depth of the shell's Kohn–Sham level without a hole, and its final-state part is the rest, which is negative where the hole is better screened. Satellites, multiplets and vibrations are left out.", "method": "Plane-wave PAW DFT in VASP 6.6.1, in r²SCAN, HSE06 and PBEsol, all on that one structure, with a cutoff of 450 eV, real-space projectors, Gaussian smearing of 0.05 eV, the Γ point, and the Coulomb kernel cut off across the vacuum. The PAW files are O, Si_GW, H, F, C and N_GW. Each energy is the difference of two self-consistent total energies, with and without the hole (ΔSCF). The hole is spherical and has no spin, and the rest of the core is frozen. The runs have no spin. The electron leaves the slab. Our own classical correction turns the thin slab, with a hole in every cell, into a thick solid with one hole. It treats the hole as a charge in a layered dielectric (after Komsa and Pasquarello, Phys. Rev. Lett. 110, 095505, 2013), whose permittivity is the slab's own answer to a field in r²SCAN. With a hole the bands' fillings are held, with few or no empty bands, so VASP's warnings of too few bands and of their order are expected. The energy is minimised until a step gains under 3 meV, or for at most 16 steps (twice, if those still gain over 30), in PBEsol from the ground state's orbitals, and then in each other functional from the last one's. That aims at the state which grows out of the ground state, though where the hole pulls an empty level down, electrons can drift into it. Charges are Bader's, from critic2, and count the hole's own. They're only a rough guide to a shift, since a hole makes its atom's basin swell, and the border between two atoms of one element moves easily. So a species' gain of Bader electrons overstates what the hole draws from the slab, most of all where its atom is bonded to the surface. A bond here is a distance within about 0.4 Å of the sum of two covalent radii.", "scale": "The calculation gives only differences, so each functional is made to match one measured line of each element, which no shift depends on: N 1s at 405.52 eV in NH3 gas (as given by Jana and Herbert, 2023); C 1s at 290.84 eV in CH4 gas (as given by Wang and Chong, 2025); Si 2p3/2 at 107.1 eV in SiH4 gas (our estimate from the 107.3 eV that Ozaki et al., 2016 give for Si 2p, which we take for the doublet's centre); O 1s at 539.9 eV in H2O gas (as given by Ozaki et al., 2016).", "known_errors": "Our lab check was on OH, water and small molecules on oxides, half of them on TiO₂. r²SCAN missed 14 measured shifts between two lines of one element in one sample by 0.30 eV on average, or 11% of their mean size (HSE06 by 0.31 eV and PBEsol by 0.29 eV), and by 1.1 at most, and had the right sign in 14 of the 14 of 0.2 eV or more. It missed 4 distances between lines of unlike elements by 0.34 eV on average, or 0.16% (HSE06 by 0.26 eV and PBEsol by 0.53 eV), and by 0.5 at most. That met our own marks. It had no case like this one, with such a species on this sort of substrate, so these values' errors may be larger. On the molecules by which we chose the PAW files, r²SCAN's shifts differed on average from those of all-electron PySCF, whose whole core relaxes, by 0.04 eV for N (1%; 8 molecules; 0.02 eV in the final-state part alone), 0.05 eV for C (1%; 10 molecules; 0.03 eV in the final-state part alone), 0.18 eV for Si (7%; 6 molecules; 0.11 eV in the final-state part alone) and 0.03 eV for O (2%; 8 molecules; 0.05 eV in the final-state part alone). In tests on a few insulators and semiconductors, a line moved by 0.03 eV on average and 0.16 at most with the holes twice as far apart, at the same coverage (21 holes, in PBEsol); by 0.03 eV on average and 0.10 at most with a thicker slab (9 holes, in PBEsol); by 0.01 eV on average and 0.08 at most with a finer k-mesh (15 holes, in PBEsol); by 0.03 eV on average and 0.13 at most with a cutoff of 600 eV and exact projectors (9 holes, in r²SCAN). Between our thin slabs of one compound, the distance of the substrate's own lines from each other varies by up to about 0.4 eV (0.7 in SrTiO₃). No shift of a surface species from a free molecule was checked against measurements, and such a one also has the error of the face's vacuum level. The lines are for this coverage, and include the field of the species in the other cells. In three PBEsol tests outside metals, a quarter of the coverage moved a line by 0.14 to 0.37 eV, or 14 to 27% of the species' change to the vacuum level. A line also depends on its structure: bonds 0.02 Å shorter moved one molecule's Hf 4f by 0.22 eV.", "substrate": {"about": "Its own lines are of a hole on one atom near the clean slab's middle, which is only 5 Å under its outermost atoms, moved by their initial-state shifts to the mean of that element's atoms there.", "binding_energy_eV": {"Si 2p3/2": {"r²SCAN": 109.51, "HSE06": 109.57, "PBEsol": 109.25}, "O 1s": {"r²SCAN": 538.8, "HSE06": 538.8, "PBEsol": 538.77}}, "standard_deviation_of_those_atoms'_levels_in_r²SCAN_eV": {"Si": 0.17, "O": 0.17}, "electronic_permittivity_in_the_slab's_middle_in_r²SCAN": 2.3, "change_of_the_vacuum_level_from_the_clean_face's_in_r²SCAN_eV": -1.16}, "lines": [{"line": "N 1s", "atom": "N1", "which_is": "N in NMe3, bonded to 3 C, and to Si of the surface", "atoms_like_it_with_itself": 1, "bond_lengths_ang": {"C": [1.48, 1.48, 1.48], "surface Si": [2.16]}, "height_over_the_clean_face's_outermost_heavy_atom_ang": 1.2, "binding_energy_eV": {"r²SCAN": 406.71, "HSE06": 406.82, "PBEsol": 406.84}, "shifts": [{"from": "free NMe3's N bonded to 3 C", "eV": {"r²SCAN": 1.96, "HSE06": 2.04, "PBEsol": 1.92}, "initial-state_part_in_r²SCAN_eV": 2.92, "final-state_part_in_r²SCAN_eV": -0.96}], "in_r²SCAN": {"bader_charge_without_and_with_the_hole_e": [-1.21, -1.17], "species'_gain_of_bader_electrons_with_the_hole": 0.12, "correction_for_the_hole's_images_already_included_eV": 2.51}}, {"line": "C 1s", "atom": "C2", "which_is": "C in NMe3, bonded to 3 H and N", "atoms_like_it_with_itself": 3, "bond_lengths_ang": {"H": [1.09, 1.09, 1.09], "N": [1.48]}, "height_over_the_clean_face's_outermost_heavy_atom_ang": 2.0, "binding_energy_eV": {"r²SCAN": 292.3, "HSE06": 292.34, "PBEsol": 292.25}, "shifts": [{"from": "free NMe3's C bonded to 3 H and N", "eV": {"r²SCAN": 1.03, "HSE06": 1.05, "PBEsol": 0.96}, "initial-state_part_in_r²SCAN_eV": 1.67, "final-state_part_in_r²SCAN_eV": -0.64}], "in_r²SCAN": {"bader_charge_without_and_with_the_hole_e": [0.25, -0.79], "species'_gain_of_bader_electrons_with_the_hole": 0.08, "range_of_the_like_atoms'_initial-state_shifts_from_this_one_eV": [-0.03, 0.02], "correction_for_the_hole's_images_already_included_eV": 2.56}}, {"line": "Si 2p3/2", "atom": "Si3", "which_is": "surface Si bonded to F and 3 O, and to N of the species", "atoms_like_it_with_itself": 1, "bond_lengths_ang": {"F": [1.6], "O": [1.64, 1.65, 1.73], "species N": [2.16]}, "height_over_the_clean_face's_outermost_heavy_atom_ang": -0.9, "binding_energy_eV": {"r²SCAN": 109.62, "HSE06": 109.71, "PBEsol": 109.33}, "shifts": [{"from": "the substrate's own line", "eV": {"r²SCAN": 0.11, "HSE06": 0.14, "PBEsol": 0.08}, "initial-state_part_in_r²SCAN_eV": 0.21, "final-state_part_in_r²SCAN_eV": -0.1}], "in_r²SCAN": {"bader_charge_without_and_with_the_hole_e": [3.22, 3.34], "correction_for_the_hole's_images_already_included_eV": 2.31}}], "agreement_of_the_functionals": {"shifts_whose_sign_they_agree_on": 2, "shifts_whose_sign_they_disagree_on": 0, "other_shifts_within_0.1_eV_of_zero_in_one_or_more": 1, "their_mean_span": "0.09 eV, or 8% of the shifts' mean size"}, "clean_face's_top_atoms'_binding_energies_in_r²SCAN_eV": ["Si bonded to F and 3 O, 1.6 Å deep: 109.78", "Si bonded to 2 F and 2 O, 1.5 Å deep: 110.30", "Si bonded to 4 O, 2.1 Å deep: 109.64"], "structure": {"about": "In Å, with z along the outward normal. The atoms with lines are numbered, and the rest of the species and the slab's nearest atoms follow.", "cell_ang": [[12.048, 0.0, 0.0], [-0.184, 12.041, 0.0], [0.0, 0.0, 24.0]], "atoms": ["N1 0.00 0.00 0.00", "C2 1.26 -0.06 0.77", "Si3 0.43 -0.08 -2.11", "C -0.84 -1.15 0.41", "C -0.70 1.25 0.35", "H 1.78 -0.99 0.53", "H 1.89 0.78 0.50", "H 1.05 -0.03 1.84", "H -1.82 -1.07 -0.05", "H -0.97 -1.14 1.50", "H -0.37 -2.08 0.11", "H -0.08 2.10 0.08", "H -0.91 1.28 1.43", "H -1.64 1.31 -0.20", "F 1.07 -1.49 -1.70", "O -1.19 0.10 -2.32", "O 1.30 1.29 -1.79", "O 0.79 -0.28 -3.79", "F -3.52 -0.83 -1.76", "Si -2.34 -0.90 -2.80", "Si 2.28 1.95 -2.89", "Si 2.26 -0.37 -4.46", "F -1.72 -2.36 -2.74", "O 3.11 0.69 -3.53", "F -3.61 -3.64 -1.18", "O 1.34 2.83 -3.88"]}, "run_times": ["the ground state of a slab in VASP, in PBEsol and then r²SCAN and then HSE06, with its answer to a field (108 atoms): 1,180 s on 16 vCPUs (AMD EPYC).", "a core hole of a slab in VASP, in PBEsol and then r²SCAN and then HSE06, 3 runs (108 atoms): 444 to 664 s each on 16 vCPUs (AMD EPYC, Intel Xeon)."]}